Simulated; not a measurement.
{"formula": "WMnAl", "space_group": "I4mm", "property": "orbital make-up of the electronic states", "method": {"name": "r²SCAN, with Löwdin's projections of the states", "program": "our DFT code", "known_error": "In our tests on 61 crystals, our DFT code and VASP agreed within 0.05 eV on a centre and 1 point on a share nine times in ten, but another choice of orbitals often changes a share by 10 to 60% of itself, and typically moves a centre by 0.1 eV, or by 0.3 for an early metal's d and 0.7 for a metal's p."}, "notes": ["Our DFT code projects the states on free atoms' orbitals, made orthogonal by Löwdin's method, and our own script averages over energy, so counts and shares are approximate.", "A shell's centre is the mean energy of the middle 80% of its filled states, over all its element's atoms, and its marks are the means around their 10% and 90% points. Its count includes its share of the bonds, so a formally empty shell has one too.", "Energies are from the Fermi level, and states are counted down to −12 eV, or −17 for W 5d and Al 3p. A shell may have gaps between its marks, so its centre is a mean and needn't be a level. Weight in a distant band can pull a mark far out, and the centre too.", "Densities of states are of both spins, and are converged to about 5%, except beside narrow peaks and in dips. Those at the Fermi level are averaged over about 0.1 eV, so beside a steep edge they take in its tail.", "The rest of the states lies in shells that aren't named, such as most elements' outer s, or in no orbital, as between the atoms. Most metals' empty p shells aren't projected on, so their neighbours' counts and shares take in part of that weight.", "These states are calculated without spin–orbit coupling, which would split W 5d."], "caution": "The crystal's structure or ground state is in some doubt; see the notes after the results.", "structure": {"cell": {"a": 2.967, "c": 9.169}, "sites": [["W", "2a", 0, 0, 0], ["Mn", "2a", 0, 0, 0.3536], ["Al", "2a", 0, 0, 0.6911]], "relaxed_in": "r²SCAN", "starting_structure": "a calculated one from the Alexandria database"}, "values": {"filled_shells": {"W 5d": {"electrons_per_atom": 5.1, "centre_eV": -2.88, "lower_mark_eV": -5.4, "upper_mark_eV": -0.7}, "Mn 3d": {"electrons_per_atom": 6.0, "centre_eV": -2.01, "lower_mark_eV": -4.1, "upper_mark_eV": -0.6}, "Al 3p": {"electrons_per_atom": 2.3, "centre_eV": -3.95, "lower_mark_eV": -7.5, "upper_mark_eV": -1.5}}, "states_at_the_fermi_level_per_eV_per_atom": 0.4, "mean_states_per_eV_per_atom_in_ranges_from_the_fermi_level": {"−1.5 to 0 eV": 0.86, "−0.3 to 0 eV": 0.39, "0 to 0.3 eV": 0.43, "0 to 1.5 eV": 0.66}, "shares_at_the_fermi_level_percent": {"Mn 3d": 51, "W 5d": 35, "Al 3p": 5, "the rest": 9}, "states_at_the_fermi_level_per_eV_per_atom_of_its_element": {"W 5d": 0.42, "Mn 3d": 0.6, "Al 3p": 0.063}}, "ground_state": {"method": "r²SCAN", "program": "our DFT code", "energy_above_hull_meV_per_atom": 206, "magnetic_order": "antiferromagnetic"}, "notes_on_the_results": {"notes": ["Within 1.5 eV of the Fermi level the density of states, per eV and atom and averaged over about 0.1 eV, is highest (1.33) at the lower end of that range. Within 1.5 eV of the Fermi level it is lowest (0.37) at −0.10 eV.", "The remaining notes are on the crystal's structure and ground state.", "DFT often gives a metal weak moments that the real one lacks, so this one's may not be real."]}, "run_times": {"this_property": ["Our DFT code, r²SCAN single point with density of states (12 atoms, 10×10×10 k-mesh, 18×18×18 k-mesh for the density of states, spin-polarised): 2.4 min on 16 vCPUs (AMD EPYC)."]}}